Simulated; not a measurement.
{"formula": "GaSnF5", "space_group": "C2/c", "property": "Seebeck coefficient against doping and temperature", "of": {"carriers": "electrons"}, "method": {"name": "Boltzmann equation at a constant relaxation time, on HSE06's bands with spin–orbit coupling, as our own script fitted them to its levels and r²SCAN's", "program": "The DFT code and BoltzTraP2 26.3.1", "known_error": "In our only tests with gaps over 1 eV in r²SCAN, on three oxides and TiCoSb, whose gaps reach 2.2 eV, it fell short of all 14 measured coefficients, typically by a third."}, "notes": ["BoltzTraP2 interpolated the bands from 398 k-points that symmetry leaves distinct, and misses further points near the edges by about 1 meV.", "Each mass is that of one parabolic band with as many electrons and the same conductivity or Seebeck coefficient.", "The values without an axis are for grains of all orientations side by side. In so low a symmetry the axes are the conductivity's principal ones, which are found anew at each doping and temperature.", "While one sign of carrier conducts, the coefficient depends on how the relaxation time changes with energy, and not on its length. The second set of values has scattering in proportion to the density of states, which in doped crystals missed measurements by more, nearly always falling short, and sometimes had the wrong sign.", "Doping only moves the Fermi level in the static crystal's bands, which is crude at 10²¹ per cm³. Phonon drag and polarons are left out, and whether the crystal can be so doped or so heated isn't calculated.", "The remaining notes are on the crystal's structure and ground state.", "The gap of a halide in r²SCAN is typically 25 to 35% too narrow, by our tests."], "caution": "The crystal's structure or ground state is in some doubt; see the notes after the results.", "values": {"net_doping_per_cm3": [1e+18, 1e+19, 1e+20, 1e+21], "seebeck_coefficient_microvolt_per_K": {"300 K": [-512, -316, -138, -52], "600 K": [-613, -416, -227, -97], "900 K": [-682, -484, -292, -136]}, "seebeck_coefficient_with_scattering_by_density_of_states_microvolt_per_K": {"300 K": [-460, -266, -98, -8], "600 K": [-549, -352, -164, -34], "900 K": [-603, -406, -213, -66]}, "seebeck_coefficient_by_axis_microvolt_per_K": {"best conducting": {"300 K": [-514, -318, -141, -54], "600 K": [-617, -420, -231, -101], "900 K": [-687, -489, -297, -141]}, "second": {"300 K": [-509, -313, -134, -45], "600 K": [-606, -408, -220, -88], "900 K": [-673, -476, -284, -133]}, "third": {"300 K": [-508, -312, -134, -50], "600 K": [-605, -408, -220, -88], "900 K": [-669, -471, -279, -119]}}, "conductivity_over_relaxation_time_1e18_per_ohm_m_s": {"300 K": [0.029, 0.29, 2.9, 26], "600 K": [0.028, 0.28, 2.8, 25], "900 K": [0.027, 0.27, 2.6, 24]}, "conductivity_over_relaxation_time_by_axis_1e18_per_ohm_m_s": {"best conducting": {"300 K": [0.056, 0.56, 5.6, 53], "600 K": [0.055, 0.55, 5.5, 52], "900 K": [0.054, 0.54, 5.4, 51]}, "second": {"300 K": [0.017, 0.17, 1.6, 13], "600 K": [0.015, 0.15, 1.5, 12], "900 K": [0.014, 0.14, 1.4, 12]}, "third": {"300 K": [0.015, 0.14, 1.4, 12], "600 K": [0.013, 0.13, 1.3, 11], "900 K": [0.012, 0.12, 1.2, 10]}}, "fermi_level_above_the_conduction_band_bottom_eV": {"300 K": [-0.09, -0.03, 0.06, 0.27], "600 K": [-0.23, -0.11, 0.02, 0.25], "900 K": [-0.41, -0.23, -0.04, 0.22]}, "conductivity_mass_in_electron_masses": {"300 K": [0.97, 0.97, 0.98, 1.1], "600 K": [1.0, 1.0, 1.0, 1.1], "900 K": [1.1, 1.1, 1.1, 1.2]}, "seebeck_mass_in_electron_masses": {"300 K": [1.2, 1.2, 1.2, 1.8], "600 K": [1.3, 1.3, 1.3, 1.7], "900 K": [1.4, 1.4, 1.5, 1.8]}, "highest_power_factor_over_relaxation_time_1e10_W_per_m_K2_s": {"300 K": 7.0, "600 K": 24, "900 K": 45}, "doping_at_that_power_factor_per_cm3": {"300 K": 1e+21, "600 K": 1e+21, "900 K": 1e+21}, "seebeck_coefficient_at_that_power_factor_microvolt_per_K": {"300 K": -52, "600 K": -97, "900 K": -136}, "with_a_coefficient_of_at_least_100_microvolt_per_K": {"highest_power_factor_over_relaxation_time_1e10_W_per_m_K2_s": {"300 K": 5.5, "600 K": 24}, "doping_at_that_power_factor_per_cm3": {"300 K": 1e+20, "600 K": 9e+20}, "seebeck_coefficient_at_that_power_factor_microvolt_per_K": {"300 K": -129, "600 K": -100}}, "gap_of_these_bands_eV": 4.93}, "structure": {"cell": {"a": 7.309, "b": 7.459, "c": 7.27, "beta": 98.74}, "sites": [["Ga", "4a", 0, 0, 0], ["Sn", "4e", 0, 0.547, 0.25], ["F", "4e", 0, 0.0852, 0.25], ["F", "8f", 0.082, 0.2308, 0.5953], ["F", "8f", 0.2461, 0.0678, 0.0111]], "relaxed_in": "r²SCAN", "starting_structure": "a calculated one from the Alexandria database"}, "ground_state": {"method": "r²SCAN", "program": "dft", "energy_above_hull_meV_per_atom": 20, "magnetic_order": "none"}, "notes_on_the_results": {"notes": ["The bands are r²SCAN's, corrected by a fit to HSE06's own levels at 42 k-points. Near the edges the fit misses a point that is left out of it by about 1 meV, on average.", "The bands have a gap of 4.93 eV, against a gap of 4.21 eV in r²SCAN with spin–orbit coupling.", "Within 0.3 eV of their bottom, the conduction bands have minima at Γ (one valley) and at the zone-boundary point k = (0.5, 0.5, 0) (2 valleys, 0.23 eV higher). Here k is in the reciprocal axes of the conventional cell. Valleys with a barrier of under 15 meV between them count as one.", "The highest power factor is sought among the dopings of 10¹⁷ to 10²¹ per cm³ that give the coefficient the carriers' own sign, and leave the Fermi level within 0.5 eV of the gap. At 300, 600 and 900 K it is still rising at one of those limits. At 300 and 600 K its coefficient is under 100 μV/K in size, so the carriers' own conduction of heat would leave a poor thermoelectric.", "The remaining notes are on the crystal's structure and ground state.", "The crystal's relaxation moved far from the starting structure."]}, "run_times": {"this_property": ["r²SCAN+SOC single point with band energies, 8 runs (14 atoms, 50 k-points): from 7 s (bands at 12 k-points) to 43 s (bands at 78 k-points) on 16 vCPUs, summing to 2.5 min.", "Gaussian-process model of a hybrid's correction to the bands, 3 runs: 1 s each on 4 vCPUs (AMD EPYC), summing to 3 s.", "HSE06+SOC single point with band energies, 2 runs (14 atoms, 30 k-points, light settings): 83 s (bands at 18 k-points) and 2.4 min (bands at 12 k-points) on 16 vCPUs.", "BoltzTraP2, band interpolation and Boltzmann transport (14 atoms, 4 bands, 398 irreducible k-points): 6 s on 4 vCPUs (AMD EPYC).", "BoltzTraP2, band interpolation and search for valleys (14 atoms, 4 bands, 398 irreducible k-points): 4 s on 4 vCPUs (AMD EPYC).", "Together these used 1.7 vCPU-hours."]}}